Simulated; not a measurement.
{"formula": "ZnMn2GeO6", "space_group": "R3", "property": "dielectric response", "method": {"name": "r²SCAN+U (U = 1.7 eV on Mn) finite displacements for the vibrations and the Born charges, by forces and Berry phases, and HSE06 perturbation theory for the electronic permittivity, at 0 K, in its magnetic order", "program": "dft", "known_error": "In our tests of this method on magnetic insulators in which HSE06 gave a value, most of them with a U, the electronic permittivity was typically 5% from the measured one (12 crystals, whose mean errors reached 10%), and the static one typically 7% (15, many measured at room temperature, whose mean errors reached 21%)."}, "notes": ["Perturbation theory here doesn't take r²SCAN with spin, so the electronic permittivity is HSE06's, on the same structure.", "The indices and the reflectance, at normal incidence, hold well below the gap and above the vibrations, and the polarisability is by Clausius and Mossotti's relation. A single permittivity is a mean over directions, and the single index and the reflectance follow from the mean electronic permittivity. The principal indices are listed lowest first, and the birefringence is their spread.", "Tensors have x along a and y in the plane of a and b, and a Born tensor is that of the atom at its site's listed position, with a row for each direction of the field. An element's sites are numbered in the structure's order.", "The listed frequencies are harmonic, at Γ and transverse, with each degenerate set given once. Stability away from Γ wasn't calculated.", "The static permittivity is for a cell that keeps its shape, so it leaves out any part from a piezoelectric strain.", "The remaining notes are on the crystal's structure and ground state.", "In our tests on oxides, the gap in r²SCAN with a U missed measured ones by 0.5 eV on average, and was about as often too wide as too narrow.", "r²SCAN+U can choose the wrong magnetic order, or give one to a crystal that really has none."], "caution": "Some of these results are doubtful; see the notes after them.", "structure": {"cell": {"a": 5.006, "c": 14.034}, "sites": [["Zn", "3a", 0, 0, 0], ["Mn", "3a", 0, 0, 0.2114], ["Mn", "3a", 0, 0, 0.7312], ["Ge", "3a", 0, 0, 0.5273], ["O", "9b", 0.0116, 0.3789, 0.7954], ["O", "9b", 0.043, 0.6917, 0.2806]], "relaxed_in": "r²SCAN+U (U = 1.7 eV on Mn)", "starting_structure": "a calculated one from the Alexandria database"}, "values": {"static_permittivity": 15.6, "electronic_permittivity": 5.74, "ionic_permittivity": 9.82, "refractive_index": 2.39, "principal_refractive_indices": [2.308, 2.437, 2.437], "birefringence": 0.129, "reflectance_below_the_gap": 0.169, "electronic_polarisability_Å3_per_formula_unit": 14.8, "static_permittivity_tensor": [[14.4, 0, 0], [0, 14.4, 0], [0, 0, 17.8]], "electronic_permittivity_tensor": [[5.94, 0, 0], [0, 5.94, 0], [0, 0, 5.33]], "born_charges_e": [{"site": "Zn", "mean": 2.51, "tensor": [[2.3, -0.13, 0], [0.13, 2.3, 0], [0, 0, 2.93]]}, {"site": "Mn1", "mean": 3.59, "tensor": [[3.97, -0.59, 0], [0.59, 3.97, 0], [0, 0, 2.83]]}, {"site": "Mn2", "mean": 2.67, "tensor": [[2.66, -0.07, 0], [0.07, 2.66, 0], [0, 0, 2.7]]}, {"site": "Ge", "mean": 3.86, "tensor": [[4.59, -0.24, 0], [0.24, 4.59, 0], [0, 0, 2.39]]}, {"site": "O1", "mean": -2.17, "tensor": [[-2.14, -0.38, 0.08], [-0.94, -2.32, -0.68], [0.03, -0.74, -2.06]]}, {"site": "O2", "mean": -2.04, "tensor": [[-2.15, 0.61, -0.04], [0.47, -2.4, 0.43], [0.06, 0.73, -1.56]]}], "infrared_active_frequencies_cm-1": [122, 189, 193, 216, 248, 286, 338, 384, 387, 410, 446, 496, 531, 542, 560, 582, 648, 662], "permittivity_that_each_adds": [1.72, 0.24, 1.65, 0.61, 0.04, 0.07, 1.93, 0.07, 0.01, 0.0, 0.16, 2.58, 0.31, 0.01, 0.33, 0.09, 0.0, 0.0], "other_optical_frequencies_cm-1": [], "highest_polar_longitudinal_frequency_cm-1": 676}, "ground_state": {"method": "r²SCAN+U", "program": "dft", "energy_above_hull_meV_per_atom": 43, "magnetic_order": "ferromagnetic"}, "notes_on_the_results": {"notes": ["Of the 9.82 that the ions add to the mean permittivity, 2.58 comes from the vibration at 496 cm⁻¹ (kinetic energy 74% O and 22% Mn), 1.93 from that at 338 cm⁻¹ (69% O and 26% Ge) and 1.72 from that at 122 cm⁻¹ (77% Zn). The polar vibrations' mean frequency, weighted by what each adds and taken over inverse squares, is 215 cm⁻¹.", "The lowest optical vibration's kinetic energy is 77% Zn, and the highest one's 99% O.", "Where the gap without exact exchange is narrow or closed, as it is here, HSE06's electronic permittivity can be far off.", "For comparison, the crystal was relaxed again and calculated wholly in PBEsol, with a U of 3.9 eV on Mn. Its volume there is 0.4% larger. Its gap on the k-mesh is then 0.94 eV. That gives a mean electronic permittivity of 7.92 and a static one of 17.8, with the lowest vibration at 117 cm⁻¹. That relaxation, and any run in PBEsol with phonons or Berry phases, count in this record's times, but not in its values.", "The remaining notes are on the crystal's structure and ground state.", "The gap depends on the magnetic order: on the k-points of the final runs in r²SCAN+U, an order with opposed spins at +0.6 meV per Mn has a gap about 0.4 eV wider than the given order's."]}, "run_times": {"this_property": ["r²SCAN+U finite-difference Γ-point phonons with their ground state (10 atoms, 6×6×6 k-mesh, spin-polarised): 4.1 min on 16 vCPUs (Intel Xeon).", "r²SCAN+U single point with Berry-phase polarisation, 21 runs (10 atoms, 8×8×8 k-mesh, spin-polarised): 13 s to 2.1 min each on 16 vCPUs, summing to 14 min.", "HSE06 single point (10 atoms, 98 k-points, spin-polarised): 29 s on 16 vCPUs (Intel Xeon).", "HSE06 DFPT permittivity and Born charges with their ground state (10 atoms, 98 k-points, further k-points of its own for the field's response, spin-polarised): 4.3 min on 32 vCPUs (Intel Xeon).", "PBEsol+U single point, 3 runs (10 atoms, spin-polarised): from 8 s (98 k-points) to 20 s (8×8×8 k-mesh) on 4 vCPUs (AMD EPYC), summing to 46 s.", "PBEsol+U relaxation (10 atoms, 98 k-points, spin-polarised, 6 steps): 19 s on 4 vCPUs (Intel Xeon).", "PBEsol+U relaxation (10 atoms, 200 k-points, spin-polarised, 2 steps): 7 s on 16 vCPUs (AMD EPYC).", "PBEsol+U single point with band energies (10 atoms, 432 k-points, bands at 249 k-points, spin-polarised): 22 s on 16 vCPUs (AMD EPYC).", "PBEsol+U single point with band energies, 2 runs (10 atoms, 432 k-points, spin-polarised): 26 s (bands at 52 k-points) and 34 s (bands at 30 k-points) on 4 vCPUs.", "PBEsol+U DFPT Γ-point phonons, permittivity and Born charges with their ground state (10 atoms, 6×6×6 k-mesh, further k-points of its own for the field's response, spin-polarised): 86 s on 16 vCPUs (Intel Xeon).", "Together these used 7.9 vCPU-hours."]}}